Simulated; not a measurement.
{"formula": "AgAlSeS", "space_group": "Cc", "property": "effective masses", "method": {"name": "r²SCAN without spin–orbit coupling or phonons, as the bare bands' conductivity masses, averaged over each edge's carriers at 300 K", "program": "The DFT code and BoltzTraP2 26.3.1", "known_error": "In our tests against HSE06 with spin–orbit coupling, r²SCAN's mean masses were 8% off for the electrons of 12 semiconductors and 13% off for the holes of nine, which were mostly too light."}, "notes": ["A carrier's mass is the harmonic mean over directions.", "The distance to the next band is the least at one k-point, among the states within 0.1 eV of the edge.", "The remaining notes are on the crystal's structure and ground state.", "r²SCAN puts Cu's and Ag's filled d levels too high, so such a compound's gap is typically 0.6 to 1.1 eV too narrow, and can close."], "values": {"electron_mass_mₑ": 0.21, "electron_masses_by_direction_mₑ": {"at 16° from the normal to the bc plane": 0.2, "along b": 0.22, "at 16° from c": 0.22}, "electron_density_of_states_mass_mₑ": 0.21, "effective_density_of_conduction_states_at_300_K_per_cm3": 2.3e+18, "conduction_bottom_at": "Γ", "distance_to_the_next_conduction_band_eV": 0.81, "hole_mass_mₑ": 1.5, "hole_masses_by_direction_mₑ": {"at 13° from the normal to the bc plane": 0.89, "along b": 1.9, "at 13° from c": 2.5}, "hole_density_of_states_mass_mₑ": 2.4, "effective_density_of_valence_states_at_300_K_per_cm3": 9.2e+19, "valence_top_at": "Γ", "distance_to_the_next_valence_band_eV": 0.26}, "structure": {"cell": {"a": 8.291, "b": 8.303, "c": 6.678, "beta": 127.37}, "sites": [["Ag", "4a", 0, 0.1411, 0], ["Al", "4a", 0.0155, 0.3801, 0.5005], ["Se", "4a", 0.1541, 0.1401, 0.7466], ["S", "4a", 0.1167, 0.4012, 0.2538]], "relaxed_in": "r²SCAN", "starting_structure": "a calculated one, made by putting other elements into a structure from the Materials Project or the Crystallography Open Database and relaxing it with the learned potential PET-OMat"}, "ground_state": {"method": "r²SCAN", "program": "dft", "energy_above_hull_meV_per_atom": 4, "magnetic_order": "none"}, "run_times": {"this_property": ["r²SCAN single point with band energies (8 atoms, 60 k-points, bands at 88 k-points): 11 s on 4 vCPUs (AMD EPYC).", "r²SCAN single point with band energies, 4 runs (8 atoms, 60 k-points): from 23 s (bands at 270 k-points) to 29 s (bands at 300 k-points) on 16 vCPUs (AMD EPYC), summing to 1.8 min.", "BoltzTraP2, band interpolation and Boltzmann transport (8 atoms, 4 bands, 626 irreducible k-points): 8 s on 4 vCPUs (AMD EPYC).", "Together these used 30 vCPU-minutes."]}}